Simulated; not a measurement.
{"formula": "NiRuIr2", "space_group": "P4/mmm", "property": "orbital make-up of the electronic states", "method": {"name": "r²SCAN, with Löwdin's projections of the states", "program": "our DFT code", "known_error": "In our tests on 61 crystals, our DFT code and VASP agreed within 0.05 eV on a centre and 1 point on a share nine times in ten, but another choice of orbitals often changes a share by 10 to 60% of itself, and typically moves a centre by 0.1 eV, or by 0.3 for an early metal's d and 0.7 for a metal's p."}, "notes": ["Our DFT code projects the states on free atoms' orbitals, made orthogonal by Löwdin's method, and our own script averages over energy, so counts and shares are approximate.", "A shell's centre is the mean energy of the middle 80% of its filled states, over all its element's atoms, and its marks are the means around their 10% and 90% points. Its count includes its share of the bonds, so a formally empty shell has one too.", "Energies are from the Fermi level, and states are counted down to −12 eV. A shell may have gaps between its marks, so its centre is a mean and needn't be a level. Weight in a distant band can pull a mark far out, and the centre too.", "Densities of states are of both spins, and are converged to about 5%, except beside narrow peaks and in dips. Those at the Fermi level are averaged over about 0.1 eV, so beside a steep edge they take in its tail.", "The rest of the states lies in shells that aren't named, such as most elements' outer s, or in no orbital, as between the atoms. Most metals' empty p shells aren't projected on, so their neighbours' counts and shares take in part of that weight.", "These states are calculated without spin–orbit coupling, which would split Ir 5d.", "The remaining notes are on the crystal's structure and ground state.", "r²SCAN can give a metal moments that are too large, or that the real one lacks, and can choose the wrong order."], "structure": {"cell": {"a": 2.687, "c": 7.301}, "sites": [["Ni", "1a", 0, 0, 0], ["Ru", "1b", 0, 0, 0.5], ["Ir", "2h", 0.5, 0.5, 0.2432]], "relaxed_in": "r²SCAN", "starting_structure": "a calculated one from the Alexandria database"}, "values": {"filled_shells": {"Ni 3d": {"electrons_per_atom": 8.7, "centre_eV": -2.12, "lower_mark_eV": -4.4, "upper_mark_eV": -0.6}, "Ru 4d": {"electrons_per_atom": 7.1, "centre_eV": -3.46, "lower_mark_eV": -6.3, "upper_mark_eV": -0.8}, "Ir 5d": {"electrons_per_atom": 7.9, "centre_eV": -3.67, "lower_mark_eV": -6.3, "upper_mark_eV": -0.8}}, "states_at_the_fermi_level_per_eV_per_atom": 1.17, "mean_states_per_eV_per_atom_in_ranges_from_the_fermi_level": {"−1.5 to 0 eV": 1.31, "−0.3 to 0 eV": 1.19, "0 to 0.3 eV": 1.01, "0 to 1.5 eV": 1.0}, "shares_at_the_fermi_level_percent": {"Ir 5d": 40, "Ni 3d": 34, "Ru 4d": 20, "the rest": 6}, "states_at_the_fermi_level_per_eV_per_atom_of_its_element": {"Ni 3d": 1.59, "Ru 4d": 0.95, "Ir 5d": 0.94}}, "ground_state": {"method": "r²SCAN", "program": "our DFT code", "energy_above_hull_meV_per_atom": 40, "magnetic_order": "ferromagnetic"}, "notes_on_the_results": {"notes": ["Within 1.5 eV of the Fermi level the density of states, per eV and atom and averaged over about 0.1 eV, is highest (1.48) at −1.25 eV. Within 1.5 eV of the Fermi level it is lowest (0.74) at the upper end of that range."]}, "run_times": {"this_property": ["Our DFT code, r²SCAN single point with density of states, 2 runs (4 atoms, 845 k-points, 5,184-point k-mesh for the density of states, spin-polarised): 52 s to 1.7 min each on 4 vCPUs (Intel Xeon).", "Our DFT code, r²SCAN single point with density of states (4 atoms, 3,200 k-points, 5,184-point k-mesh for the density of states, spin-polarised): 21 s on 16 vCPUs (AMD EPYC).", "Together these used 16 vCPU-minutes."]}}